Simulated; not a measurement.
{"formula": "BaS3", "space_group": "P2_12_12", "property": "surface energy and band edges", "of": {"face": "(0 1 0)", "termination": "half a plane of S, with S at 0.40 Å beneath it as cut"}, "method": {"name": "r²SCAN+rVV10 on a slab, with HSE06 for the band edges that are marked so", "program": "dft", "known_error": "In our tests on ten faces, ionisation energies were on average 0.4 eV off in HSE06 and 0.8 in r²SCAN, and up to 1.1 and 1.7 too low (MgO), and seven faces' affinities 0.3 and 0.4 eV off on average, and up to 0.9 and 1.2; the surface energy is untested."}, "notes": ["The band edges are the crystal's own, and leave out the face's states in the gap.", "The cut leaves half of one plane on each side, and a face that ends in a whole plane can have very different values.", "The cut breaks 9.4 Ba–S (3.27 Å) bonds per nm², besides 4.7 Ba–S (3.82 Å) contacts, for the two new faces together.", "The slab is bare and stoichiometric. A learned potential (PET-OMat) chose its cut and starting positions, from which r²SCAN+rVV10 relaxed it, with its middle held. A reconstruction may have been missed.", "The remaining notes are on the crystal's structure and ground state.", "A real form can lie above another if it is made at high pressure or temperature. DFT can also misrank two forms, as r²SCAN puts rutile above anatase, and hcp Co above bcc.", "The gap in r²SCAN+rVV10 is typically 20 to 30% too narrow, by our tests."], "structure": {"cell": {"a": 8.424, "b": 9.987, "c": 5.043}, "sites": [["Ba", "2a", 0, 0, 0.0142], ["Ba", "2b", 0, 0.5, 0.9727], ["S", "4c", 0.1861, 0.2092, 0.5925], ["S", "4c", 0.2447, 0.0076, 0.5308], ["S", "4c", 0.2499, 0.2491, 0.9857]], "relaxed_in": "r²SCAN+rVV10", "starting_structure": "a calculated one from the Materials Project", "slab": {"atoms": 48, "thickness_A": 30.0, "surface_cell": {"a": 5.04, "b": 8.42, "gamma": 90.0}}}, "values": {"surface_energy_J_per_m2": 0.46, "ionisation_energy_eV": 5.81, "electron_affinity_eV": 4.57, "ionisation_energy_hse06_eV": 6.26, "electron_affinity_hse06_eV": 4.27, "gap_at_face_eV": 0.77, "filled_surface_states_above_valence_top_eV": 0.47, "tensile_surface_stress_averaged_over_directions_N_per_m": 0.1, "outer_atoms_move_out_from_slab_middle_A": {"S": -0.18}}, "ground_state": {"method": "r²SCAN+rVV10", "program": "dft", "energy_above_hull_meV_per_atom": 59, "magnetic_order": "none"}, "notes_on_the_results": {"notes": ["The remaining notes are on the crystal's structure and ground state.", "The crystal lies 59 meV per atom above another structure of this formula, one from the Materials Project in space group P-42_1m."]}, "run_times": {"this_property": ["The learned potential PET-OMat, first guess at the structure, which DFT may not use (16 atoms): 9 s on 4 vCPUs (Intel Xeon).", "The learned potential PET-OMat, screening and relaxations of candidate slabs, 3 runs (at most 128 atoms): from 52 s (1 face) to 6.3 min (12 faces) on 16 vCPUs, summing to 8.2 min.", "r²SCAN+rVV10 single point, 10 runs: from 9 s (32 atoms, 8 k-points, cell with vacuum) to 48 s (48 atoms, 24 k-points, cell with vacuum) on 16 vCPUs, summing to 4.7 min.", "r²SCAN+rVV10 single point (16 atoms, 84 k-points): 25 s on 4 vCPUs (Intel Xeon).", "r²SCAN+rVV10 single point, 2 runs (16 atoms): 11 s (36 k-points) and 31 s (42 k-points) on 4 vCPUs (Intel Xeon).", "r²SCAN+rVV10 single point (48 atoms, 6 k-points, cell with vacuum): 29 s on 16 vCPUs (AMD EPYC).", "r²SCAN+rVV10 relaxation in a fixed cell (48 atoms, 4 k-points, cell with vacuum, 7 steps): 53 s on 16 vCPUs (AMD EPYC).", "r²SCAN+rVV10 relaxation in a fixed cell, 5 runs (cell with vacuum): from 28 s (48 atoms, 4 k-points, 6 steps) to 62 s (80 atoms, 4 k-points, 5 steps) on 16 vCPUs (AMD EPYC), summing to 3.7 min.", "r²SCAN+rVV10 single point with band energies, 3 runs (cell with vacuum): from 67 s (64 atoms, 12 k-points, bands at 14 k-points) to 1.9 min (80 atoms, 6 k-points, bands at 14 k-points) on 16 vCPUs (AMD EPYC), summing to 4.3 min.", "r²SCAN+rVV10 single point with band energies, 2 runs (16 atoms, bands at 1 k-point): 13 s (32 k-points) and 13 s (24 k-points) on 4 vCPUs (Intel Xeon).", "HSE06 single point with band energies (16 atoms, 32 k-points, bands at 3 k-points): 18 s on 32 vCPUs (AMD EPYC).", "HSE06 single point, 3 runs (cell with vacuum): from 52 s to 93 s (both of those: 48 atoms, 4 k-points) on 16 vCPUs (AMD EPYC), summing to 3.7 min.", "Together these used 7.2 vCPU-hours.", "These runs were for 3 cuts of its faces together."]}}